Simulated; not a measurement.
{"formula": "Ag2HgGeTe4", "space_group": "I-4", "property": "quasiparticle band gap", "method": {"name": "G₀W₀ from HSE06 with the DFT code's correction for the incomplete basis, without phonons or spin–orbit coupling", "program": "The DFT code, with the basis correction from", "known_error": "In our tests on 27 compounds of Ag, G₀W₀ from HSE06 with the basis correction and the self-energy's diagonal alone missed 14 measured band gaps by 0.3 eV on average (by 11% in the median) and by 0.8 at worst, and was too wide in 13 and too narrow in 1. It lay from 0.01 eV above to 1.25 eV above the 13 measured optical gaps, which excitons can lower, and differed from them by 20% in the median. Spin–orbit coupling was included in 1 of those tests."}, "notes": ["Spin–orbit coupling on Hg and Te can narrow the gap by tenths of an eV or more where their p or d states form a band edge, above all a degenerate one."], "structure": {"cell": {"a": 6.38, "c": 12.457}, "sites": [["Ag", "2a", 0, 0, 0], ["Ag", "2c", 0, 0.5, 0.25], ["Hg", "2b", 0, 0, 0.5], ["Ge", "2d", 0, 0.5, 0.75], ["Te", "8g", 0.2333, 0.2568, 0.8696]], "relaxed_in": "r²SCAN+rVV10", "starting_structure": "a calculated one, made by putting other elements into a structure from the Materials Project or the Crystallography Open Database and relaxing it with the learned potential PET-OMat"}, "values": {"band_gap_eV": 0.76, "gap_type": "direct", "valence_top_at": "Γ", "conduction_bottom_at": "Γ", "least_direct_gap_eV": 0.76, "numerical_error_eV": 0.25, "quasiparticle_weight_at_valence_top": 0.75, "quasiparticle_weight_at_conduction_bottom": 0.76, "gap_between_the_same_states_in_HSE06_eV": 0.55, "gap_between_the_same_states_with_bare_exchange_eV": 5.1, "band_gap_with_spin_orbit_eV": null}, "ground_state": {"method": "r²SCAN+rVV10", "program": "dft", "energy_above_hull_meV_per_atom": 7, "band_gap_eV": 0.1, "band_gap_with_spin_orbit_eV": 0.0, "magnetic_order": "none"}, "notes_on_the_results": {"notes": ["On 64 k-points, with the screening and the empty bands cut off at 100 eV, G₀W₀'s gap is an unconverged 0.63 eV between the final edge states. Extrapolating the mesh, from 32 and 64 points, changes that by +0.05 eV. The DFT code's own correction for the incomplete basis, taken from two further runs on that finer mesh, one without it and one with it and with the program's own choice of bands and screening cutoff, changes it by +0.08 eV. The numerical error is about ±0.25 eV, mostly from the basis. The basis's share of that error isn't measured for this crystal, but is taken as 40% of the correction, and at least 0.25 eV.", "The compact d levels of Ag converge very slowly with the basis in GW, so where they form a band edge, the gap rests on the DFT code's correction for that basis, and may be off by a few tenths of an eV.", "The gap with spin–orbit coupling isn't given as a value. The coupling leaves r²SCAN with little or no gap. Adding its shifts all the same would leave 0.64 eV, which may be far out.", "As is usual, this G₀W₀ takes only the self-energy's diagonal, and linearises the quasiparticle equation. The weights Z are from the runs without the basis correction.", "The DFT code gives the quasiparticle levels and their correction for the basis, and our own scripts extrapolate them in k-points and interpolate them onto a denser mesh of k-points."]}, "run_times": {"this_property": ["G₀W₀@HSE06 quasiparticle energies with their ground state (8 atoms, 32 k-points, 644 bands, 100 eV screening cutoff): 49 s on 16 vCPUs (AMD EPYC).", "G₀W₀@HSE06 quasiparticle energies with their ground state (8 atoms, 4×4×4 k-mesh, 644 bands, 100 eV screening cutoff): 57 s on 60 vCPUs (Intel Xeon).", "r²SCAN+rVV10 single point with band energies, 2 runs (8 atoms, 5×5×5 k-mesh): 14 s (bands at 1 k-point) and 15 s (bands at 9 k-points) on 4 vCPUs (AMD EPYC).", "G₀W₀@HSE06 quasiparticle energies without the basis correction, with their ground state (8 atoms, 4×4×4 k-mesh, 644 bands, 100 eV screening cutoff): 14 min on 4 vCPUs (Intel Xeon).", "G₀W₀@HSE06 quasiparticle energies with the basis correction, with their ground state (8 atoms, 4×4×4 k-mesh, 396 bands, 100 eV screening cutoff): 11 min on 4 vCPUs (Intel Xeon).", "r²SCAN single point, 2 runs (8 atoms): 9 s (36 k-points) and 10 s (144 k-points) on 4 vCPUs (AMD EPYC).", "r²SCAN single point with band energies, 3 runs (8 atoms, 5×5×5 k-mesh): from 13 s (bands at 3 k-points) to 38 s (bands at 80 k-points) on 4 vCPUs (AMD EPYC), summing to 65 s.", "r²SCAN+SOC single point with band energies (8 atoms, 75 k-points, with a search for the band edges over many further k-points): 50 s on 16 vCPUs (AMD EPYC).", "r²SCAN single point with band energies (8 atoms, 5×5×5 k-mesh, bands at 1 k-point): 12 s on 4 vCPUs (AMD EPYC).", "Together these used 3.2 vCPU-hours."]}}